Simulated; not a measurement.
{"formula": "Be2CoF6", "space_group": "C2/c", "property": "relaxed structure and formation energy", "method": {"name": "r²SCAN+U (U = 2.3 eV on Co)", "program": "dft", "known_error": "On oxides and halides with a U in our tests, it missed measured formation enthalpies by 0.03 eV per atom and volumes by 1% on average. Its competing phases and elements may have used any of our builds. Put on one zero, their energies agreed within 0.13 meV per atom in nine of ten, but about one magnetic run in fifty ended in another state."}, "notes": ["A learned potential took the relaxation's first steps, and DFT finished it. No distortion of lower symmetry was looked for, except any that an order of spins or orbitals brings, so the crystal may be unstable against one.", "The hull is built from a list of measured and predicted phases of these elements, in the same method. Most of those were relaxed by a learned potential and then loosely by DFT, which in a few left the potential's cell as it was.", "The energies of the metals with a U, and of O₂, F₂ and Cl₂, each have a shift that is fitted to measured formation enthalpies.", "In our tests on fluorides of Cr and Co, the method favoured the metal's higher valence by about 0.2 eV per metal atom, which bears on the energy above the hull.", "A label such as F1 counts that element's sites, in the structure's order.", "The formation energy is relative to hcp Be, Co's fitted energy and F₂'s fitted energy.", "Our list of phases has no other structure of this formula, so none was compared.", "In our tests on five chlorides and bromides, the gap in r²SCAN with a U was up to 1.5 eV too narrow. We have tested no fluoride, whose gap may be several eV too narrow.", "r²SCAN+U can choose the wrong magnetic order, or give one to a crystal that really has none."], "caution": "Some of these results are doubtful; see the notes after them.", "values": {"formation_energy_eV_per_atom": -3.107, "energy_above_hull_meV_per_atom": 26, "band_gap_eV": 4.14, "gap_is_direct": true, "least_direct_gap_eV": 4.14, "density_g_per_cm3": 3.14, "volume_Å3_per_atom": 11.23, "magnetic_order": "antiferromagnetic", "kind_of_order_is_decided_in_this_method": false, "net_moment_μB_per_formula_unit": 0.0, "dimensions_of_bonding": 3, "is_polar": false, "nearest_neighbours_Å": {"Be–F": 1.52, "Co–F": 1.97}, "neighbours": {"Be": "4 F at 1.52 to 1.59 Å [BeF₄ tetrahedron, angles 106 to 113°]", "Co": "6 F (2 at 1.97, 2 at 2.05 and 2 at 2.13 Å) [CoF₆ octahedron, angles 79 to 103°]", "F1": "1 Be at 1.59 Å and 2 Co at 2.05 and 2.13 Å", "F2": "2 Be at 1.55 and 1.56 Å (142° apart)", "F3": "1 Be at 1.52 Å and 1 Co at 1.97 Å"}, "shortest_distances_of_other_pairs_Å": {"Be–Be": 2.94, "Be–Co": 3.21, "Co–Co": 3.23}, "lowest_mixture_of_other_formulas": [{"formula": "BeF2", "space_group": "P3_121", "share_of_atoms": 0.667, "formation_energy_eV_per_atom": -3.517, "structure_is_from": "the Materials Project"}, {"formula": "CoF2", "space_group": "P4_2/mnm", "share_of_atoms": 0.333, "formation_energy_eV_per_atom": -2.363, "structure_is_from": "the Materials Project"}], "energy_above_that_mixture_meV_per_atom": 26}, "structure": {"cell": {"a": 9.554, "b": 8.722, "c": 5.154, "beta": 109.78}, "sites": [["Be", "8f", 0.1966, 0.0809, 0.2337], ["Co", "4e", 0, 0.3884, 0.25], ["F", "8f", 0.1267, 0.4336, 0.6509], ["F", "8f", 0.1422, 0.0098, 0.4596], ["F", "8f", 0.1476, 0.2475, 0.189]], "relaxed_in": "r²SCAN+U (U = 2.3 eV on Co)", "before_relaxation": {"source": "a calculated one from the Alexandria database", "space_group": "C2/c", "cell": {"a": 9.683, "b": 8.845, "c": 5.223, "beta": 109.69}, "sites": [["Be", "8f", 0.1976, 0.0805, 0.237], ["Co", "4e", 0, 0.388, 0.25], ["F", "8f", 0.1258, 0.4332, 0.6485], ["F", "8f", 0.1444, 0.0068, 0.461], ["F", "8f", 0.1465, 0.2457, 0.1945]]}}, "notes_on_the_results": {"notes": ["The lowest orders that were compared lie within 1 meV per magnetic atom of each other, so in this method the crystal would order only below about 10 K, if at all, unless other pairs of spins couple more strongly.", "Through its 4 F, Be shares corners with 2 Be (Be–F–Be 142°) and 3 Co. Through its 6 F, Co shares edges with 2 Co, and corners with 6 Be.", "The magnetic order is undecided, since the lowest states are too close to rank with confidence.", "The gap depends on the order: in r²SCAN+U and on the same k-points, another state, with a net moment of 3.0 μB per formula unit, has a gap that is 0.06 eV narrower.", "Occupations of the d shells' natural orbitals, out of 1 for each spin, with U = 2.3 eV on Co: Co, majority 1.00 × 5 and minority 1.00 × 2, 0.08, 0.07, 0.03.", "The electrons with a U may settle in several states, and this is the lowest that a search found in this cell.", "The band gap is direct, at the zone-boundary point k = (1, 0, −0.5). The valence bands are as high at the zone-boundary point k = (1, 0, 0), to within 0.01 eV. Here k is in the reciprocal axes of the conventional cell."]}, "run_times": {"relaxation_and_ground_state": ["The learned potential PET-OMat, first guess at the structure, which DFT may not use (18 atoms): 6 s on 4 vCPUs (AMD EPYC).", "r²SCAN+U single point, 12 runs: from 6 s (18 atoms, 32 k-points, light settings) to 24 s (18 atoms, 48 k-points, spin-polarised) on 4 vCPUs (Intel Xeon), summing to 3.2 min.", "r²SCAN+U single point, 8 runs (spin-polarised): from 4 s (36 atoms, 16 k-points, light settings) to 32 s (18 atoms, 196 k-points) on 16 vCPUs, summing to 83 s.", "r²SCAN+U search for the lowest filling of the orbitals, 2 runs (18 atoms, 12 k-points, spin-polarised, light settings): 17 to 79 s each on 4 vCPUs (Intel Xeon).", "r²SCAN+U relaxation (18 atoms, 48 k-points, spin-polarised, 7 steps): 7 s on 16 vCPUs (AMD EPYC).", "r²SCAN+U single point with band energies, 2 runs (18 atoms, 196 k-points, spin-polarised): 15 s (bands at 32 k-points) and 57 s (bands at 107 k-points) on 16 vCPUs.", "Together these used 63 vCPU-minutes."]}}